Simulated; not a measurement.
{"formula": "Ca2PtSn3", "space_group": "Cm", "property": "Bader charges", "method": {"name": "r²SCAN, with Bader's analysis of the density", "program": "our DFT code", "known_error": "In our tests on over 100 crystals, our DFT code's and VASP's mean charges of an element differed by 0.01 e in the median, and by about 0.3 e at most, in perchlorates, where our DFT code's match a calculation with all the electrons."}, "notes": ["Sites are numbered by element in the order of the structure's list, and are given only where an element's atoms differ by 0.05 e or more.", "A Bader charge is not an oxidation state: in a salt it's usually smaller, and in an alloy it also counts how the atoms share the space.", "Our own script averages the atoms' charges, and gives any maximum of the density on a bond between two like atoms of a non-metal or metalloid to those atoms.", "Electrons between the atoms, as in an electride, count as an atom's unless the density has a maximum there.", "The values leave out spin–orbit coupling."], "structure": {"cell": {"a": 10.955, "b": 4.852, "c": 7.659, "beta": 131.95}, "sites": [["Ca", "2a", 0, 0, 0], ["Ca", "2a", 0.1089, 0, 0.6068], ["Pt", "2a", 0.3668, 0, 0.5627], ["Sn", "2a", 0.3801, 0, 0.2157], ["Sn", "2a", 0.6796, 0, 0.9569], ["Sn", "2a", 0.7256, 0, 0.4077]], "relaxed_in": "r²SCAN", "starting_structure": "a calculated one from the Alexandria database"}, "values": {"mean_charges_e": {"Ca": 1.38, "Pt": -1.57, "Sn": -0.39}, "charges_of_unlike_sites_e": {"Sn1": -0.46, "Sn2": -0.58, "Sn3": -0.14}, "mean_basin_volumes_Å3": {"Ca": 15.0, "Pt": 31.2, "Sn": 30.1}}, "ground_state": {"method": "r²SCAN", "program": "our DFT code", "energy_above_hull_meV_per_atom": 66, "magnetic_order": "none"}, "run_times": {"this_property": ["Our DFT code, r²SCAN single point with Bader charges (6 atoms, 576 k-points): 40 s on 4 vCPUs (AMD EPYC)."]}}